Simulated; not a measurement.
{"formula": "HoAu4", "space_group": "I4/m", "property": "surface energy and work function", "of": {"face": "(1 0 1)", "termination": "Au, with Au at 0.71 Å and Ho at 1.42 Å beneath it as cut"}, "method": {"name": "r²SCAN on a slab", "program": "our DFT code", "known_error": "In our r²SCAN tests, work functions were 0.2 eV too low on average and up to 0.7 (37 faces of 16 crystals), and five elements' mean surface energies within 21% of measurement; compounds' are untested."}, "notes": ["The surface stress is rough: in our test on one face of a metal, it went from 0.8 to 1.9 N/m with the mesh and the thickness.", "The cut breaks 33.8 Au–Au (2.97 to 3.01 Å) and 15.0 Ho–Au (2.98 Å) bonds per nm², for the two new faces together.", "The slab is bare and stoichiometric. A learned potential (PET-OMat) chose its cut and starting positions, from which r²SCAN relaxed it. A reconstruction may have been missed, and no other thickness was tried.", "The values leave out spin–orbit coupling.", "The remaining notes are on the crystal's structure and ground state.", "Ho is calculated as trivalent, with its 4f electrons held in the core, so their moment and levels are left out. Its PAW file is pslibrary's, regenerated with an added f projector that was set by agreement with VASP.", "The ground state's values with spin–orbit coupling are our DFT code's without it, plus the changes that VASP finds in r²SCAN, since our DFT code can't add it with our PAW files that hold 4f electrons in the core."], "structure": {"cell": {"a": 6.724, "c": 4.175}, "sites": [["Ho", "2a", 0, 0, 0], ["Au", "8h", 0.199, 0.4005, 0]], "relaxed_in": "r²SCAN", "starting_structure": "a measured one from the Crystallography Open Database", "slab": {"atoms": 20, "thickness_A": 14.2, "surface_cell": {"a": 5.19, "b": 5.19, "gamma": 80.7}}}, "values": {"surface_energy_J_per_m2": 1.3, "work_function_eV": 4.73, "tensile_surface_stress_averaged_over_directions_N_per_m": 1.3, "outer_atoms_move_out_from_slab_middle_A": {"Au": -0.12}}, "ground_state": {"method": "r²SCAN", "program": "our DFT code", "energy_above_hull_meV_per_atom": 0, "magnetic_order_without_4f_moments": "none"}, "run_times": {"this_property": ["The learned potential PET-OMat, first guess at the structure, which DFT may not use (5 atoms): 8 s on 4 vCPUs (Intel Xeon).", "The learned potential PET-OMat, screening and relaxations of candidate slabs, 3 runs (at most 112 atoms): from 21 s (1 face) to 1.7 min (15 faces) on 16 vCPUs, summing to 2.6 min.", "Our DFT code, r²SCAN relaxation in a fixed cell, 3 runs (cell with vacuum): from 12 s (15 atoms, 81 k-points, 5 steps) to 1.9 min (20 atoms, 49 k-points, 4 steps) on 16 vCPUs, summing to 2.8 min.", "Our DFT code, r²SCAN single point, 3 runs (cell with vacuum): from 17 s (15 atoms, 169 k-points) to 1.7 min (30 atoms, 77 k-points) on 16 vCPUs, summing to 2.5 min.", "Our DFT code, r²SCAN single point, 3 runs (5 atoms): from 95 s (2,079 k-points) to 2.0 min (2,366 k-points) on 4 vCPUs (Intel Xeon), summing to 5.3 min.", "Together these used 2.5 vCPU-hours.", "These runs were for 3 cuts of its faces together."]}}